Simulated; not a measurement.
{"series": "HfCp2* → Hf(cyclo[CCHCHCHCH])(Cp)* + H* (Cp is cyclopentadienyl, C5H5), on the clean faces of conductors", "what_changes": "the face", "about": "These values are gathered from the members' own records, and the series may have further members that aren't given here. A pair of members is compared in the methods that have both. The methods disagree on it if two put it in opposite orders, each by more than any stated margin, and it's otherwise too close to tell if one is within that margin. Signs are counted likewise. A percentage is null where the mean size is within the margin. Agreement between methods doesn't show that they're right.", "quantities": [{"quantity": "the reaction's energy, in eV", "methods_and_checks": ["Plane-wave PAW DFT. rev-vdW-DF2 made the structures and vibrations, from starts that learned potentials proposed, and r²SCAN+rVV10, optB88-vdW and RPBE are single points on those structures. optB88-vdW is close kin to rev-vdW-DF2, so their agreement shows little, and RPBE has no dispersion, so it binds large fragments too weakly. A star marks what is adsorbed. Each fragment is alone in its cell on a clean face, where a film that grows is crowded and rough. Energies are electronic, with no zero-point energy unless they say so. Against 9 binding energies of H, O and small molecules on Ru, Rh and Ir, derived from measurements, the mean absolute error was 0.33 eV (29% of the mean size) in rev-vdW-DF2, 0.49 (43%) in r²SCAN+rVV10, 0.33 (29%) in optB88-vdW and 0.29 (25%) in RPBE. In rev-vdW-DF2, all of them were too strong. RPBE's error is mostly that of NH₃ and two alkanes, which it binds too weakly or not at all. In rev-vdW-DF2, 7 differences between them of over 0.2 eV (0.61 on average) were 25% off, and 100% had the right sign. So rev-vdW-DF2 missed our pass mark (0.2 eV and 25%, with differences under 50% off and 85% right in sign). Trends between faces are barely tested. No measured case had a halogen, a precursor or a large ligand, or was on Mo or a compound. In all 26 whole reactions that were checked against tabulated enthalpies (of metal halides, carbonyls and RuO₄), all four methods put the way from the gaseous precursor to the film too far uphill, by a mean 1.6 to 1.9 eV a molecule (47% to 57% of the mean size). Their spread doesn't show this error, and how it's shared among the steps is unknown."], "members": [{"member": "HfN(100)", "rev-vdW-DF2": -0.55, "r²SCAN+rVV10": -0.85, "optB88-vdW": -0.75, "RPBE": -0.68}, {"member": "HfSi(210)", "rev-vdW-DF2": -0.56, "r²SCAN+rVV10": -0.6, "optB88-vdW": -0.46, "RPBE": -0.21}], "agreement": {"margin": 0.05, "all methods but RPBE": {"on_each_member's_sign": {"agree": 2, "disagree": 0}, "on_each_pair's_order": {"agree": 0, "disagree": 0, "too_close_to_tell": 1}}, "all methods": {"on_each_member's_sign": {"agree": 2, "disagree": 0}, "on_each_pair's_order": {"agree": 0, "disagree": 0, "too_close_to_tell": 1}}, "r²SCAN+rVV10 against rev-vdW-DF2": {"on_each_member's_sign": {"agree": 2, "disagree": 0}, "on_each_pair's_order": {"agree": 0, "disagree": 0, "too_close_to_tell": 1}, "mean_difference": -0.17, "mean_absolute_difference_as_percent_of_the_mean_size": 30.6, "mean_absolute_difference_in_changes_between_members_as_percent_of_their_mean_size": null}, "optB88-vdW against rev-vdW-DF2": {"on_each_member's_sign": {"agree": 2, "disagree": 0}, "on_each_pair's_order": {"agree": 0, "disagree": 0, "too_close_to_tell": 1}, "mean_difference": -0.05, "mean_absolute_difference_as_percent_of_the_mean_size": 27.0, "mean_absolute_difference_in_changes_between_members_as_percent_of_their_mean_size": null}, "RPBE against rev-vdW-DF2": {"on_each_member's_sign": {"agree": 2, "disagree": 0}, "on_each_pair's_order": {"agree": 0, "disagree": 0, "too_close_to_tell": 1}, "mean_difference": 0.11, "mean_absolute_difference_as_percent_of_the_mean_size": 43.2, "mean_absolute_difference_in_changes_between_members_as_percent_of_their_mean_size": null}}}, {"quantity": "the barrier, as the rise from the reactants to the highest of them, the top and the products, in eV", "methods_and_checks": ["Plane-wave PAW DFT. rev-vdW-DF2 made the structures and vibrations, from starts that learned potentials proposed, and r²SCAN+rVV10, optB88-vdW and RPBE are single points on those structures. optB88-vdW is close kin to rev-vdW-DF2, so their agreement shows little, and RPBE has no dispersion, so it binds large fragments too weakly. A star marks what is adsorbed. Each fragment is alone in its cell on a clean face, where a film that grows is crowded and rough. Energies are electronic, with no zero-point energy unless they say so. Against 15 barriers of small molecules on Ru, Rh, Ir and NiAl, derived from measurements (three are those of functionals that match molecular beams, one of them RPBE), the mean absolute error was 0.41 eV (46% of the mean size) in rev-vdW-DF2, 0.50 (55%) in r²SCAN+rVV10, 0.35 (39%) in optB88-vdW and 0.16 (18%) in RPBE. On average rev-vdW-DF2 put the 7 from the gas 0.56 eV (77%) too low, the 5 splittings on the surface 0.29 eV (31%) too low and the 3 recombinations 0.28 eV (22%) too high. In rev-vdW-DF2, 29 differences between them of over 0.2 eV (0.87 on average) were 58% off, and 86% had the right sign. So rev-vdW-DF2 missed our pass mark (0.2 eV and 25%, with differences under 50% off and 85% right in sign). RPBE met it. Trends between faces are barely tested. No measured case had a halogen, a precursor or a large ligand, or was on Mo or a silicide. In all 26 whole reactions that were checked against tabulated enthalpies (of metal halides, carbonyls and RuO₄), all four methods put the way from the gaseous precursor to the film too far uphill, by a mean 1.6 to 1.9 eV a molecule (47% to 57% of the mean size). Their spread doesn't show this error, and how it's shared among the steps is unknown."], "members": [{"member": "HfN(100)", "rev-vdW-DF2": 0.9, "r²SCAN+rVV10": 0.79, "optB88-vdW": 0.85, "RPBE": 1.01}, {"member": "HfSi(210)", "rev-vdW-DF2": 0.44, "r²SCAN+rVV10": 0.45, "optB88-vdW": 0.48, "RPBE": 0.48}], "agreement": {"margin": 0.05, "all methods but RPBE": {"on_each_member's_sign": {"agree": 2, "disagree": 0}, "on_each_pair's_order": {"agree": 1, "disagree": 0}}, "all methods": {"on_each_member's_sign": {"agree": 2, "disagree": 0}, "on_each_pair's_order": {"agree": 1, "disagree": 0}}, "r²SCAN+rVV10 against rev-vdW-DF2": {"on_each_member's_sign": {"agree": 2, "disagree": 0}, "on_each_pair's_order": {"agree": 1, "disagree": 0}, "mean_difference": -0.05, "mean_absolute_difference_as_percent_of_the_mean_size": 9.0, "mean_absolute_difference_in_changes_between_members_as_percent_of_their_mean_size": 26.1}, "optB88-vdW against rev-vdW-DF2": {"on_each_member's_sign": {"agree": 2, "disagree": 0}, "on_each_pair's_order": {"agree": 1, "disagree": 0}, "mean_difference": -0.005, "mean_absolute_difference_as_percent_of_the_mean_size": 6.7, "mean_absolute_difference_in_changes_between_members_as_percent_of_their_mean_size": 19.6}, "RPBE against rev-vdW-DF2": {"on_each_member's_sign": {"agree": 2, "disagree": 0}, "on_each_pair's_order": {"agree": 1, "disagree": 0}, "mean_difference": 0.075, "mean_absolute_difference_as_percent_of_the_mean_size": 11.2, "mean_absolute_difference_in_changes_between_members_as_percent_of_their_mean_size": 15.2}}}]}